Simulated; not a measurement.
{"formula": "Ag6Zn7", "space_group": "R-3m", "property": "plasma frequency and Fermi velocity", "method": {"name": "r²SCAN", "program": "The DFT code and BoltzTraP2 26.3.1", "known_error": "In our tests on 28 metals, its plasma frequencies missed the measured ones by 13% in the median and were mostly too high, most of all in the magnets Fe and FeSn, at 1.7 and 2.6 times the measured."}, "notes": ["BoltzTraP2 interpolated the bands from 2128 irreducible k-points. The sums over the Fermi surface are at 300 K, without spin–orbit coupling. The plasma frequency is Drude's, unscreened. All electrons are taken to have one mean free path λ, which isn't calculated. Correlations that make electrons heavier are left out."], "structure": {"cell": {"a": 5.067, "c": 27.039}, "sites": [["Ag", "6c", 0, 0, 0.1668], ["Ag", "6c", 0, 0, 0.3456], ["Ag", "6c", 0, 0, 0.4507], ["Zn", "3a", 0, 0, 0], ["Zn", "18h", 0.1654, 0.8346, 0.7445]], "relaxed_in": "r²SCAN", "starting_structure": "a calculated one from the Alexandria database"}, "values": {"plasma_frequency_eV": 5.25, "rms_fermi_velocity_1e5_m_per_s": 8.59, "resistivity_times_mean_free_path_1e-16_ohm_m2": 16.4, "lowest_plasma_frequency_eV": 4.46, "highest_plasma_frequency_eV": 5.61, "resistivity_times_mean_free_path_along_best_axis_1e-16_ohm_m2": 14.8, "resistivity_times_mean_free_path_along_worst_axis_1e-16_ohm_m2": 21.0}, "ground_state": {"method": "r²SCAN", "program": "dft", "energy_above_hull_meV_per_atom": 0, "magnetic_order": "none"}, "notes_on_the_results": {"notes": ["The plasma frequency is 5.61 eV in the ab plane and 4.46 along c, with a root mean square of 5.25. On their own k-mesh, these sums have 0.22 states per eV and atom at the Fermi level.", "The resistivity times λ is 14.8 × 10⁻¹⁶ Ω m² in the ab plane and 21.0 along c, with a harmonic mean of 16.4."]}, "run_times": {"this_property": ["r²SCAN single point with band energies, 11 runs (13 atoms, 256 k-points): from 9 s (bands at 50 k-points) to 29 s (bands at 320 k-points) on 16 vCPUs (AMD EPYC), summing to 4.0 min.", "BoltzTraP2, band interpolation and Boltzmann transport, 5 runs (13 atoms): from 10 s (6 bands, 132 irreducible k-points) to 32 s (7 bands, 2,128 irreducible k-points) on 4 vCPUs (AMD EPYC), summing to 82 s.", "Together these used 70 vCPU-minutes."]}}